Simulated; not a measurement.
{"formula": "CsK2AcI6", "space_group": "R3", "property": "Bader charges", "method": {"name": "r²SCAN+rVV10, with Bader's analysis of the density", "program": "our DFT code", "known_error": "In our tests on over 100 crystals, our DFT code's and VASP's mean charges of an element differed by 0.01 e in the median, and by about 0.3 e at most, in perchlorates, where our DFT code's match a calculation with all the electrons."}, "notes": ["A Bader charge is not an oxidation state: in a salt it's usually smaller, and in an alloy it also counts how the atoms share the space.", "Our own script averages the atoms' charges, and gives any maximum of the density on a bond between two like atoms of a non-metal or metalloid to those atoms.", "The values leave out spin–orbit coupling.", "The remaining notes are on the crystal's structure and ground state.", "The gap of a halide in r²SCAN+rVV10 is typically 25 to 35% too narrow, by our tests.", "With spin–orbit coupling a gap in r²SCAN+rVV10 is usually too narrow, so it needn't be nearer the real one than the gap without."], "values": {"mean_charges_e": {"Cs": 0.84, "K": 0.83, "Ac": 2.07, "I": -0.76}, "mean_basin_volumes_Å3": {"Cs": 41.4, "K": 22.9, "Ac": 27.5, "I": 60.7}}, "structure": {"cell": {"a": 8.818, "c": 23.097}, "sites": [["Cs", "3a", 0, 0, 0], ["K", "3a", 0, 0, 0.2034], ["K", "3a", 0, 0, 0.7254], ["Ac", "3a", 0, 0, 0.5255], ["I", "9b", 0.0343, 0.3406, 0.116], ["I", "9b", 0.0812, 0.7227, 0.2836]], "relaxed_in": "r²SCAN+rVV10", "starting_structure": "a calculated one from the Alexandria database"}, "ground_state": {"method": "r²SCAN+rVV10", "program": "our DFT code", "energy_above_hull_meV_per_atom": 70, "magnetic_order": "none"}, "notes_on_the_results": {"notes": ["The basins leave out 8% of the cell, where the density is under 0.001 electrons per bohr³."]}, "run_times": {"this_property": ["Our DFT code, r²SCAN+rVV10 single point with Bader charges (10 atoms, 98 k-points): 29 s on 16 vCPUs (AMD EPYC)."]}}